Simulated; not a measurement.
{"formula": "ZnPdO3", "space_group": "R-3", "property": "band gap under pressure", "method": {"name": "r²SCAN, from cells of slightly less and more volume with the shape and atoms relaxed, at 0 K", "program": "dft", "known_error": "In our tests of r²SCAN on nine mostly stiff crystals without moments, the gap's dE/d ln V was on average 1.0 eV from the measured one and its dE/dP 7 meV per GPa, though a soft crystal's error per GPa can be many times that."}, "notes": ["The remaining notes are on the crystal's structure and ground state.", "The gap of an oxide of Zn, Cd, In or tetravalent Sn in r²SCAN is often half the real one."], "structure": {"cell": {"a": 5.153, "c": 13.815}, "sites": [["Zn", "6c", 0, 0, 0.1328], ["Pd", "6c", 0, 0, 0.3409], ["O", "18f", 0.0143, 0.3118, 0.2519]], "relaxed_in": "r²SCAN", "starting_structure": "a calculated one from the Open Quantum Materials Database"}, "values": {"gap_slope_with_pressure_meV_per_GPa": 7.8, "gap_slope_with_log_volume_eV": -1.42, "least_direct_gap_slope_with_log_volume_eV": -1.59, "hydrostatic_bulk_modulus_GPa": 181}, "ground_state": {"method": "r²SCAN", "program": "dft", "energy_above_hull_meV_per_atom": 27, "band_gap_eV": 1.52, "magnetic_order": "none"}, "notes_on_the_results": {"notes": ["With 2% less and more volume (steps of 0.02 in ln V), and the shape and atoms relaxed, the pressure changes by +3.79 and −3.44 GPa, which is a bulk modulus of 181 GPa. Each 1% of volume changes a by 0.24% and c by 0.52%.", "The r²SCAN gap changes by +28 meV when squeezed and by −28 meV when stretched, so dE/d ln V is −1.42 eV and dE/dP is 7.8 meV per GPa.", "The least direct gap changes by +32 meV when squeezed and by −32 meV when stretched, so its dE/d ln V is −1.59 eV and its dE/dP is 8.8 meV per GPa."]}, "run_times": {"this_property": ["r²SCAN relaxation in a fixed cell, 5 runs (10 atoms, 7×7×7 k-mesh): from 6 s (2 steps) to 10 s (4 steps) on 16 vCPUs (AMD EPYC), summing to 37 s.", "r²SCAN single point with band energies, 3 runs (10 atoms, 98 k-points): from 5 s (bands at 45 k-points) to 7 s (bands at 55 k-points) on 4 vCPUs (AMD EPYC), summing to 18 s.", "Together these used 11 vCPU-minutes."]}}